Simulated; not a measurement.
{"formula": "C16H13N3O4S2", "space_group": "P-1", "property": "relaxed structure and formation energy", "method": {"name": "r²SCAN+rVV10", "program": "dft", "known_error": "On molecular and organic crystals with hydrogen in our tests, none with a Hubbard U, it put 14 formation energies 0.1 eV per atom below their measured enthalpies, and made volumes 5% too small, on average. Its competing phases and elements may have used any of our builds. Put on one zero, their energies agreed within 0.13 meV per atom in nine of ten, but about one magnetic run in fifty ended in another state."}, "notes": ["The hull is built from a list of measured and predicted phases of these elements, in the same method. Most of those were relaxed by a learned potential and then loosely by DFT, which in a few left the potential's cell as it was.", "The formation energy leaves out zero-point energy, which matters with so much hydrogen.", "The cohesive energy is relative to free atoms, and not to free molecules.", "An organic compound can lie far above the hull and still keep, since its bonds change only over high barriers.", "The groups are judged by their atoms' distances, and leave out bonds to metals.", "A label such as C1 counts that element's sites, in the structure's order.", "The formation energy is relative to graphite, H₂ molecules, O₂ molecules, N₂ molecules and orthorhombic S₈.", "Our list of phases has no other structure of this formula, so none was compared.", "In a crystal of molecules, the gap in r²SCAN+rVV10 was typically 35 to 45% narrower than by G₀W₀ in our tests."], "structure": {"cell": {"a": 8.064, "b": 8.107, "c": 12.868, "alpha": 98.53, "beta": 108.32, "gamma": 100.8}, "sites": [["C", "2i", 0.0097, 0.3995, 0.2818], ["C", "2i", 0.1546, 0.7517, 0.7715], ["C", "2i", 0.2157, 0.2521, 0.2239], ["C", "2i", 0.2265, 0.4869, 0.1056], ["C", "2i", 0.2353, 0.3263, 0.1291], ["C", "2i", 0.2411, 0.3029, 0.4162], ["C", "2i", 0.2496, 0.5194, 0.007], ["C", "2i", 0.272, 0.2061, 0.0554], ["C", "2i", 0.2717, 0.8186, 0.4092], ["C", "2i", 0.2832, 0.3961, 0.9341], ["C", "2i", 0.2839, 0.7727, 0.5111], ["C", "2i", 0.297, 0.2359, 0.9582], ["C", "2i", 0.4104, 0.8149, 0.3669], ["C", "2i", 0.4203, 0.2664, 0.4636], ["C", "2i", 0.4403, 0.2303, 0.5686], ["C", "2i", 0.4375, 0.7309, 0.576], ["H", "2i", 0.0089, 0.4741, 0.3591], ["H", "2i", 0.0168, 0.4854, 0.2251], ["H", "2i", 0.1553, 0.8219, 0.8509], ["H", "2i", 0.1597, 0.8414, 0.7166], ["H", "2i", 0.153, 0.857, 0.3628], ["H", "2i", 0.1722, 0.772, 0.5408], ["H", "2i", 0.2024, 0.586, 0.1611], ["H", "2i", 0.2418, 0.6439, 0.988], ["H", "2i", 0.2761, 0.7042, 0.7885], ["H", "2i", 0.3013, 0.4244, 0.8581], ["H", "2i", 0.3275, 0.1408, 0.9032], ["H", "2i", 0.4046, 0.8491, 0.2878], ["H", "2i", 0.4427, 0.6965, 0.6547], ["O", "2i", 0.1338, 0.8752, 0.042], ["O", "2i", 0.1471, 0.1159, 0.6187], ["O", "2i", 0.3096, 0.4215, 0.6895], ["O", "2i", 0.4582, 0.9946, 0.1475], ["N", "2i", 0.1455, 0.3085, 0.4808], ["N", "2i", 0.18, 0.3412, 0.3124], ["N", "2i", 0.2311, 0.0957, 0.2229], ["S", "2i", 0.2532, 0.2665, 0.6025], ["S", "2i", 0.2788, 0.0208, 0.1111]], "relaxed_in": "r²SCAN+rVV10", "before_relaxation": {"source": "a measured one from the Crystallography Open Database", "space_group": "P-1", "cell": {"a": 8.165, "b": 8.224, "c": 12.933, "alpha": 98.51, "beta": 107.37, "gamma": 100.41}, "sites": [["C", "2i", 0.0111, 0.3942, 0.2835], ["C", "2i", 0.148, 0.754, 0.7688], ["C", "2i", 0.216, 0.2481, 0.2253], ["C", "2i", 0.2267, 0.4802, 0.1068], ["C", "2i", 0.2341, 0.3212, 0.1296], ["C", "2i", 0.239, 0.2998, 0.4171], ["C", "2i", 0.2492, 0.5119, 0.0089], ["C", "2i", 0.2699, 0.2029, 0.0559], ["C", "2i", 0.2792, 0.8138, 0.41], ["C", "2i", 0.2815, 0.3908, 0.9354], ["C", "2i", 0.2901, 0.7703, 0.5115], ["C", "2i", 0.2948, 0.2327, 0.9586], ["C", "2i", 0.4161, 0.8121, 0.3677], ["C", "2i", 0.4179, 0.2648, 0.4635], ["C", "2i", 0.4359, 0.2305, 0.5678], ["C", "2i", 0.4417, 0.7309, 0.576], ["H", "2i", 0.0009, 0.4592, 0.3512], ["H", "2i", 0.0131, 0.4703, 0.2311], ["H", "2i", 0.1418, 0.8149, 0.8381], ["H", "2i", 0.1492, 0.8307, 0.7176], ["H", "2i", 0.1765, 0.8452, 0.3693], ["H", "2i", 0.1924, 0.7674, 0.5372], ["H", "2i", 0.2068, 0.5649, 0.1569], ["H", "2i", 0.2423, 0.6193, 0.9916], ["H", "2i", 0.2562, 0.7125, 0.7845], ["H", "2i", 0.2948, 0.4161, 0.8686], ["H", "2i", 0.3198, 0.1496, 0.9101], ["H", "2i", 0.4088, 0.8388, 0.2978], ["H", "2i", 0.4486, 0.7018, 0.6453], ["O", "2i", 0.1408, 0.8782, 0.0462], ["O", "2i", 0.1487, 0.1163, 0.6186], ["O", "2i", 0.3, 0.4164, 0.6863], ["O", "2i", 0.457, 0.9969, 0.1456], ["N", "2i", 0.1442, 0.3046, 0.4806], ["N", "2i", 0.1807, 0.3373, 0.3133], ["N", "2i", 0.2338, 0.0947, 0.2245], ["S", "2i", 0.2497, 0.2646, 0.6019], ["S", "2i", 0.2805, 0.0209, 0.1117]]}}, "values": {"formation_energy_eV_per_atom": -0.145, "energy_above_hull_meV_per_atom": 284, "cohesive_energy_eV_per_atom": 5.03, "band_gap_eV": 2.87, "gap_is_direct": false, "least_direct_gap_eV": 2.9, "density_g_per_cm3": 1.63, "volume_Å3_per_atom": 10.06, "magnetic_order": "none", "covalent_groups_of_non_metals_per_formula_unit": {"C16H13N3O4S2": 1}, "dimensions_of_bonding": 0, "is_polar": false, "nearest_neighbours_Å": {"C–H": 1.08, "C–N": 1.3, "C–C": 1.38, "O–S": 1.44}, "neighbours": {"C1": "2 H at 1.09 Å (108° apart), 1 N at 1.49 Å and 1 C at 1.52 Å (N–C–C 112°)", "C2": "3 H at 1.09 Å and 1 C at 1.52 Å", "C3 and C6": "2 N at 1.30 to 1.39 Å and 1 C at 1.48 to 1.49 Å", "C4, C7, C9, C10, C11, C12, C13 and C16": "1 H at 1.08 Å and 2 C at 1.38 to 1.40 Å (C–C–C 117 to 121°)", "C5 and C14": "3 C at 1.39 to 1.49 Å", "C8 and C15": "2 C at 1.38 to 1.40 Å (123 to 124° apart) and 1 S at 1.76 Å", "H1, H2, H3, H4, H5, H6, H7, H8, H9, H10, H11, H12 and H13": "1 C at 1.08 to 1.09 Å", "O1, O2, O3 and O4": "1 S at 1.44 Å", "N1 and N3": "1 C at 1.30 Å and 1 S at 1.65 to 1.66 Å (C–N–S 110°)", "N2": "3 C (1 at 1.37, 1 at 1.39 and 1 at 1.49 Å)", "S1 and S2": "2 O at 1.44 Å (117° apart), 1 N at 1.65 to 1.66 Å and 1 C at 1.76 Å"}, "lowest_mixture_of_other_formulas": [{"formula": "C", "share_of_atoms": 0.408}, {"formula": "(NH4)2CO3·H2O", "space_group": "Pnma", "share_of_atoms": 0.224, "formation_energy_eV_per_atom": -0.855, "structure_is_from": "OQMD"}, {"formula": "(NH4)2SO4", "space_group": "Pna2_1", "share_of_atoms": 0.197, "formation_energy_eV_per_atom": -0.92, "structure_is_from": "the Materials Project"}, {"formula": "(NH4)2S5", "space_group": "P2_1/c", "share_of_atoms": 0.099, "formation_energy_eV_per_atom": -0.3, "structure_is_from": "the Materials Project"}, {"formula": "(NH4)2S", "space_group": "Fm-3m", "share_of_atoms": 0.072, "formation_energy_eV_per_atom": -0.377, "structure_is_from": "OQMD"}], "energy_above_that_mixture_meV_per_atom": 284}, "measured": ["Measured at 160 K: a = 8.165 Å, b = 8.224 Å, c = 12.933 Å, α = 98.51°, β = 107.37° and γ = 100.41° (Brigas et al., Journal of the Chemical Society, Perkin Transactions 2, 2001; COD 7216965). The relaxed volume is 3.9% smaller. In the measured cell, the relaxed fractional coordinates put every atom but H within 0.08 Å of its measured place, and every H within 0.23 Å. A measured place of H is often rough, above all where it was found with X-rays, which hardly see H and put it too near the atom that it is bonded to."], "notes_on_the_results": {"notes": ["DFT reaches this structure both by itself and after a learned potential has taken the relaxation's first steps. No distortion of lower symmetry was looked for, except any that an order of spins or orbitals brings, so the crystal may be unstable against one.", "The strongest bonds, judged by their lengths, form separate C₁₆H₁₃O₄N₃S₂ groups, and the shortest contact between those is H–O at 2.19 Å. Between atoms other than H it is C–O at 3.01 Å.", "No moments survive from a start with parallel spins.", "The band gap is indirect, from the zone-boundary point k = (0, 0.5, 0) to Γ. The least direct gap lies at the zone-boundary point k = (0, 0.5, 0). Here k is in the reciprocal axes of the conventional cell."]}, "run_times": {"relaxation_and_ground_state": ["The learned potential PET-MAD, first guess at the structure, which DFT may not use (76 atoms): 50 s on 4 vCPUs (AMD EPYC).", "r²SCAN+rVV10 single point, 2 runs (76 atoms, 18 k-points, spin-polarised): 15 to 18 s each on 16 vCPUs (AMD EPYC).", "r²SCAN+rVV10 relaxation, 5 runs (76 atoms): from 15 s (12 k-points, 6 steps) to 2.4 min (18 k-points, 14 steps) on 16 vCPUs, summing to 3.7 min.", "r²SCAN+rVV10 single point with band energies, 3 runs (76 atoms, 18 k-points): from 22 s (bands at 30 k-points) to 1.9 min (bands at 94 k-points) on 16 vCPUs, summing to 3.3 min.", "Together these used 2.1 vCPU-hours."]}}